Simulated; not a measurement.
{"formula": "Cu2FeTi3(PO4)6", "space_group": "P1", "property": "magnetic ground state among collinear orders", "method": {"name": "r²SCAN+U (U = 2.5 eV on Fe and 1.4 eV on Ti)", "program": "dft", "known_error": "On oxides and halides with a U in our tests, it told rightly whether a magnet has a net moment or is an antiferromagnet in 158 of 184, missed measured ordered moments by 0.3 μB on average, and gave an order to 10 of 11 that really have none. Its competing phases and elements may have used any of our builds. Put on one zero, their energies agreed within 0.13 meV per atom in nine of ten, but about one magnetic run in fifty ended in another state."}, "notes": ["The moments are spins alone, and a site's is that within a sphere whose radius is about 0.4 of its atom's shortest bond.", "A label such as Cu2 counts that element's sites, in the structure's order.", "r²SCAN binds monovalent Cu in oxides too weakly against divalent Cu and the metal, by about 0.1 eV for each Cu atom in our test against measurement. So it makes Cu₂O unstable against CuO and Cu, though the real one is stable."], "caution": "Some of these results are doubtful; see the notes after them.", "structure": {"cell": {"a": 8.463, "b": 8.559, "c": 8.59, "alpha": 90.96, "beta": 119.12, "gamma": 119.6}, "sites": [["Cu", "1a", 0, 0, 0], ["Cu", "1a", 0.0413, 0.5654, 0.6398], ["Fe", "1a", 0.7414, 0.6918, 0.4832], ["Ti", "1a", 0.315, 0.9105, 0.2827], ["Ti", "1a", 0.3191, 0.4091, 0.7761], ["Ti", "1a", 0.7523, 0.1915, 0.0022], ["P", "1a", 0.2387, 0.5178, 0.3898], ["P", "1a", 0.247, 0.008, 0.5996], ["P", "1a", 0.5207, 0.2989, 0.1688], ["P", "1a", 0.5353, 0.8005, 0.0961], ["P", "1a", 0.8237, 0.5815, 0.8764], ["P", "1a", 0.8256, 0.0974, 0.6687], ["O", "1a", 0.0028, 0.2899, 0.6819], ["O", "1a", 0.0029, 0.7783, 0.04], ["O", "1a", 0.0473, 0.3272, 0.2287], ["O", "1a", 0.0697, 0.8164, 0.587], ["O", "1a", 0.218, 0.5111, 0.5603], ["O", "1a", 0.2208, 0.6805, 0.3313], ["O", "1a", 0.2211, 0.9907, 0.4094], ["O", "1a", 0.2265, 0.1713, 0.6394], ["O", "1a", 0.3393, 0.1296, 0.1785], ["O", "1a", 0.3567, 0.6306, 0.908], ["O", "1a", 0.3999, 0.3555, 0.006], ["O", "1a", 0.4149, 0.8582, 0.1444], ["O", "1a", 0.4547, 0.5539, 0.443], ["O", "1a", 0.4726, 0.059, 0.759], ["O", "1a", 0.6017, 0.5441, 0.8189], ["O", "1a", 0.6032, 0.0541, 0.5118], ["O", "1a", 0.6357, 0.2333, 0.1218], ["O", "1a", 0.6693, 0.7524, 0.2541], ["O", "1a", 0.693, 0.9617, 0.0607], ["O", "1a", 0.6965, 0.4601, 0.3574], ["O", "1a", 0.8464, 0.4288, 0.9476], ["O", "1a", 0.8496, 0.9371, 0.6415], ["O", "1a", 0.8524, 0.5948, 0.7134], ["O", "1a", 0.8611, 0.1227, 0.8665]], "relaxed_in": "r²SCAN+U (U = 2.5 eV on Fe and 1.4 eV on Ti)", "starting_structure": "a calculated one from the Materials Project"}, "values": {"magnetic_order": "ferromagnetic", "kind_of_order_is_decided_in_this_method": false, "net_moment_μB_per_formula_unit": 6.0, "magnetisation_T": 0.16, "site_moments_μB": {"Cu2": 0.49, "Cu1": 0.34, "Fe": 4.02, "O22": 0.07, "O18": 0.09, "O13": 0.08, "O4": 0.07, "O20": 0.06, "O23": 0.07}, "spin_polarisation_at_fermi_level_percent": -100, "whole_band_gap_of_the_insulating_spin_eV": 2.45, "list_of_orders_from_another_structure_or_filling": [{"order": "parallel spins", "energy_meV_per_magnetic_atom": 0}, {"order": "spins opposed in none of the Cu2–Fe pairs at 2.98 Å, none of the Cu1–Fe pairs at 3.99 Å, all at 5.36 Å, none at 5.70 Å and none of the Cu1–Cu2 pairs at 5.74 Å", "energy_meV_per_magnetic_atom": 0.4}, {"order": "spins opposed in none of the Cu2–Fe pairs at 2.98 Å, none of the Cu1–Fe pairs at 3.99 Å, none at 5.36 Å, all at 5.70 Å and none of the Cu1–Cu2 pairs at 5.74 Å", "energy_meV_per_magnetic_atom": 0.5}, {"order": "Cu opposed to Fe (spins opposed in all of the Cu2–Fe pairs at 2.98 Å, all of the Cu1–Fe pairs at 3.99 Å, all at 5.36 Å, all at 5.70 Å and none of the Cu1–Cu2 pairs at 5.74 Å)", "energy_meV_per_magnetic_atom": 0.6}]}, "ground_state": {"method": "r²SCAN+U", "program": "dft", "energy_above_hull_meV_per_atom": 15}, "notes_on_the_results": {"notes": ["By their coarse meshes of k-points, the list's energies can be several meV off.", "The runs in the list of orders had another structure, spin state or filling of the orbitals than the ground state, so their energies don't measure the coupling of its spins.", "The polarisation is averaged over about 0.1 eV, and is negative since it favours the minority spin.", "The crystal's relaxation moved far from the starting structure.", "The crystal's relaxation began in space group R3 with 36 atoms in the primitive cell, and didn't keep that symmetry.", "The magnetic order is undecided, since the lowest states are too close to rank with confidence. One of them has opposed spins and no net moment, and the values are for another.", "This is the lowest state found from 35 collinear starts. The list's distances and energies, per Cu or Fe atom, are from rougher runs with fewer k-points, on one structure close to the final one. With the two compared states relaxed and with the full k-points, the best other state lies 0.4 meV per Cu or Fe atom higher. The list leaves out further states, from +1.3 up.", "The starting structure's symmetry leaves electrons in a partly filled degenerate level, so strains that split it were tried too, and led to this state.", "Parallel spins gain 53 meV per Cu or Fe atom on leaving the crystal's symmetry, under which the electrons share a degenerate level's orbitals equally. That comes from filling some of those orbitals rather than others, together with the distortion, and mostly from the filling if the atoms hardly move.", "The electrons with a U may settle in several states, and this is the lowest that a search found in this cell.", "The ground state's Fermi level lies less than 0.1 eV above a gap of about 0.5 eV, with 1 electron between them for every 36 atoms, and less than 0.1 eV below a gap of about 1.2 eV, with 1 hole between them for every 36 atoms. It is a half-metal, with its gap in the majority spin.", "The crystal comes out as a metal with its U, which suits insulators: a U favours moments, and an order of charges or orbitals that would open a gap can be missed."]}}